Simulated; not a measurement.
{"formula": "Ag2NiScF7", "space_group": "Imm2", "property": "barrier to an ion's migration", "of": {"ion": "Ag", "charge": 1, "mechanism": "vacancy", "path": "the easiest"}, "method": {"name": "r²SCAN+U (U = 2.4 eV on Ni) in a supercell, on paths from nudged elastic bands in the learned potential PET-OMat", "program": "The DFT code, with UPET 0.3.1 and ASE 3.30 for the paths", "known_error": "For vacancies of singly charged cations in eleven crystals in our tests, plain r²SCAN missed measured barriers by 0.1 eV on average, and at worst by 0.3 eV; none of those tests was on a magnet."}, "notes": ["The barrier is the least energy, above the lowest form of one isolated vacancy, at which the hops that were found join into an endless path. The energy to make the vacancy, its binding to other defects, and zero-point motion are left out.", "The supercell has 88 atoms and repeats every 10.8 Å, with the crystal's lattice held. The vacancy is made by removing Ag⁺, against a uniform background charge, so no polaron goes with it.", "The potential's own figures and the size corrections come from structures that the learned potential PET-OMat relaxed and DFT didn't. The potential was trained on PBE, and has no notion of charge.", "Each energy has its own size correction, for the strain between the defect and its periodic copies, which the potential finds in a cell of 176 atoms.", "An element's sites are numbered in the order in which the structure lists them.", "The search follows a limited number of forms and hops, and can miss a lower path.", "Fixed settings of the search for hops, unless a run says otherwise: BFGS relaxes the defect's forms to 0.015 eV/Å or for 150 steps, whichever comes first. Each hop is first relaxed halfway along, in up to 5 of the roomiest ways past the atoms in between. Only hops that may bear on a barrier, and a few more, get a band, by one of those ways. Another way gets one only if its middle lies below that band's top, so a lower way can be missed. A band starts with 5 to 9 images between its ends, and has springs of 1 eV/Å² and the improved tangent. FIRE moves it to 0.3 eV/Å or for 25 steps, and then, with its top image climbing and looser limits for the others, to 0.04 eV/Å or for 80 steps. A band that passes a resting place is split there. A top image that hasn't settled is then moved on its own, by BFGS. A hop is given up if its ends relax to other places, if over 0.12 eV/Å is left on its top image, or if an atom jumps over 2.2 Å between images. In a larger cell BFGS relaxes each form and saddle to 0.01 eV/Å or for 110 steps, with a saddle kept from moving along its unstable mode, or along its band if none is found. It counts as lost there if its fastest atom's distance to one of its 4 nearest neighbours changes by over 0.3 Å. Any band still running 120 minutes into the search is stopped, and so is any relaxation at 180 minutes.", "Fixed settings of the denser bands in PET-OMat: up to 12 hops that still have no saddle, and may decide the easiest path or the barrier that was asked for, get such bands from two starts, and keep the lower. Those have 7 to 35 images between their ends, whatever number the run has set, and springs of 5 eV/Å². FIRE moves them whole for up to 250 steps, and only then do their top images climb, by BFGS. They are given up 220 minutes into the search, and in this potential the search's other two limits on time are 180 minutes longer than usual.", "Fixed settings of DFT's correction of a hop: it takes up to 10 quasi-Newton steps, which start from the potential's force constants and move no atom over 0.2 Å. They end once the next is predicted to change the energy by under 0.02 eV, or 0.06 after the last that is allowed, and that change is added. A saddle whose first forces reach 0.15 eV/Å (rms) is also tested by a step off it, if any step is left.", "The remaining notes are on the crystal's structure and ground state.", "In our tests on five chlorides and bromides, the gap in r²SCAN with a U was up to 1.5 eV too narrow. We have tested no fluoride, whose gap may be several eV too narrow.", "r²SCAN+U can choose the wrong magnetic order, or give one to a crystal that really has none."], "caution": "Some of these results are doubtful; see the notes after them.", "values": {"barrier_eV": 0.09, "path_crosses_the_crystal": "along a", "hops_calculated_in_DFT": [{"between": "Ag1 and Ag1", "length_Å": 3.6, "direction": "along a", "saddle_above_the_lowest_form_eV": 0.09}, {"between": "Ag1 and Ag1", "length_Å": 3.83, "direction": "along a", "saddle_above_the_lowest_form_eV": 0.09}], "neighbours_of_the_moving_ion": {"at_the_limiting_saddle": "4 F at 2.28 to 2.53 Å, 1 more F at 2.90 Å and 2 Ni at 3.25 to 3.76 Å", "nearest_other_atom_there": "Ag at 2.93 Å", "nearest_F_there_had_they_not_moved": "1.95 to 2.67 Å", "nearest_F_when_it_is_on_its_lattice_site": "6 at 2.46 to 2.66 Å"}, "size_correction_in_the_barrier_eV": -0.02, "by_the_learned_potential_alone": {"barrier_eV": 0.15, "energies_along_the_limiting_hop_without_size_correction_eV": [0.0, 0.08, 0.16, 0.16, 0.16, 0.17, 0.15, 0.08, 0.0], "limiting_hop_bows_by_Å": 0.9}}, "structure": {"cell": {"a": 7.432, "b": 10.525, "c": 7.778}, "sites": [["Ag", "4c", 0.2421, 0, 0], ["Ag", "4d", 0, 0.2658, 0.2105], ["Ni", "4c", 0.2481, 0, 0.4618], ["Sc", "4d", 0, 0.2481, 0.7148], ["F", "2a", 0, 0, 0.371], ["F", "2b", 0, 0.5, 0.0482], ["F", "4d", 0, 0.1545, 0.944], ["F", "4d", 0, 0.3487, 0.4907], ["F", "8e", 0.1978, 0.1325, 0.6392], ["F", "8e", 0.1999, 0.3666, 0.7848]], "relaxed_in": "r²SCAN+U (U = 2.4 eV on Ni)", "starting_structure": "a calculated one from the Materials Cloud three-dimensional crystals database, as copied in the data set Massive Atomic Diversity"}, "ground_state": {"method": "r²SCAN+U", "program": "dft", "energy_above_hull_meV_per_atom": 13, "magnetic_order": "antiferromagnetic"}, "notes_on_the_results": {"notes": ["In PET-OMat the perfect supercell is slightly unstable: relaxed from small random shifts, its atoms end up to 0.43 Å from their sites, and its energy falls by 2.3 meV per atom, or 0.20 eV in all. The hops are those of the distorted supercell, with one of each kind standing for the rest.", "As the potential relaxes it, without DFT, the vacancy is lowest at Ag1. It is 0.20 eV higher at Ag2.", "The supercell's net moment is 0.0 μB with the vacancy at rest, and 0.0 at the saddle. Each was started from one pattern of spins, and other states of the spins or orbitals, which weren't searched, could shift the barrier.", "On the potential's vacancy and saddle, r²SCAN+U found forces of 0.10 eV/Å (rms). Relaxing them in r²SCAN+U moved atoms by up to 0.09 Å. That took 1 step for the vacancy and 1 step for the saddle.", "Of 6 candidate hops, the potential has a finished band for 5. With no correction for the cell's size, it has the limiting hop's top at 0.17 eV. The lowest hops that this calculation left to the potential are one from Ag1 to Ag2, of 3.71 Å, with its top at 0.32 eV; one from Ag1 to Ag2, of 3.85 Å, at 0.32 eV. Those with no finished band include one from Ag2 to Ag2, of 5.39 Å, whose roughly relaxed middle lies at 1.57 eV.", "Joining hops into one network in all three directions takes 0.46 eV, by a calculation that rests partly on structures which only the potential relaxed.", "To the potential this lattice is squeezed, with a mean pressure of 3.4 GPa, which can shift its own values. PET-OMat learned the oxides and fluorides of Ni with a Hubbard U. PET-OMat takes no spins as input, and learned mostly from parallel ones.", "In the supercell the potential has 0.17 eV for the saddle that limits its own easiest path, and on the same structures, with no atom moved, a second potential, MACE-MPA-0, has 0.25 eV."]}, "run_times": {"this_property": ["The learned potential PET-OMat, relaxations and nudged elastic bands for a vacancy's hops, then single points of the smaller cell in MACE-MPA-0 (87 atoms, at least 5 paths, minima and saddles relaxed again with 175 atoms): 11 min on 16 vCPUs (AMD EPYC).", "The learned potential PET-OMat, finite-difference Hessian to precondition DFT's steps, 3 runs (87 atoms): 46 to 70 s each on 4 vCPUs, summing to 3.1 min.", "r²SCAN+U single point, 6 runs (87 atoms, 1 k-point, spin-polarised, charged cell): 16 to 36 s each on 16 vCPUs (AMD EPYC), summing to 2.8 min.", "Together these used 4.0 vCPU-hours."]}}